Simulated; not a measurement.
{"formula": "PuRu2", "space_group": "Fd-3m", "property": "plasma frequency and Fermi velocity", "method": {"name": "r²SCAN", "program": "The DFT code and BoltzTraP2 26.3.1", "known_error": "In our tests on 28 metals, its plasma frequencies missed the measured ones by 13% in the median and were mostly too high, most of all in the magnets Fe and FeSn, at 1.7 and 2.6 times the measured."}, "notes": ["BoltzTraP2 interpolated the bands from 73 irreducible k-points. The sums over the Fermi surface are at 300 K, without spin–orbit coupling. The plasma frequency is Drude's, unscreened. All electrons are taken to have one mean free path λ, which isn't calculated. Correlations that make electrons heavier are left out.", "In reality an actinide's 5f bands are much changed by spin–orbit coupling and by correlation, which are left out, so these figures are only a rough guide wherever those bands reach the Fermi level.", "These are the figures of the magnetic order that is given, and can change much with that order.", "The remaining notes are on the crystal's structure and ground state.", "A real form can lie above another if it is made at high pressure or temperature. DFT can also misrank two forms, as r²SCAN puts rutile above anatase, and hcp Co above bcc.", "A partly filled 5f shell has several states in r²SCAN, and a calculation can end in one that is up to 0.1 eV per atom above the lowest, with another gap and another ranking of the magnetic orders. In our tests, r²SCAN's volumes for metals with moments on plutonium ran from 6% too small to 10% too large.", "The ground state's moments on plutonium are the spins alone, without the orbital moments that spin–orbit coupling brings. The real moments on plutonium, and their order, may be quite different, and in many such metals they vanish.", "DFT can miss strong correlation in the 5f bands of plutonium, so the real states at the Fermi level may be quite different.", "The magnetic orders were compared without spin–orbit coupling, which is strong on Ru, and can change which is lowest.", "r²SCAN can give a metal moments that are too large, or that the real one lacks, and can choose the wrong order."], "caution": "The crystal's structure or ground state is in some doubt; see the notes after the results.", "values": {"plasma_frequency_eV": 3.61, "rms_fermi_velocity_1e5_m_per_s": 2.52, "resistivity_times_mean_free_path_1e-16_ohm_m2": 13.1, "spin_polarisation_of_current_percent": -49}, "structure": {"origin_choice": 2, "cell": {"a": 7.531}, "sites": [["Pu", "8a", 0.125, 0.125, 0.125], ["Ru", "16d", 0.5, 0.5, 0.5]], "relaxed_in": "r²SCAN", "starting_structure": "a measured one from the Crystallography Open Database"}, "ground_state": {"method": "r²SCAN", "program": "dft", "energy_above_hull_meV_per_atom": 15, "magnetic_order": "ferrimagnetic"}, "notes_on_the_results": {"notes": ["The mean plasma frequency is 1.82 eV for the majority spin and 3.12 eV for the minority spin, which add in squares. In these sums the two spins have 1.16 and 0.24 states per eV and atom, with root-mean-square velocities of 1.39 and 5.27 × 10⁵ m/s. With one relaxation time, the current's spin polarisation is 49%, in favour of the minority spin.", "The remaining notes are on the crystal's structure and ground state.", "The crystal lies 15 meV per atom above another structure of this formula, one built by analogy with a form of SmRu₂, in space group P6_3/mmc."]}, "run_times": {"this_property": ["r²SCAN single point with band energies, 2 runs (6 atoms, 1,024 k-points, spin-polarised): 39 s (bands at 35 k-points) and 44 s (bands at 73 k-points) on 4 vCPUs (AMD EPYC).", "r²SCAN single point with band energies (6 atoms, 1,024 k-points, bands at 320 k-points, spin-polarised): 22 s on 16 vCPUs (AMD EPYC).", "BoltzTraP2, band interpolation and Boltzmann transport, 2 runs (6 atoms, 17 bands): 15 s (35 irreducible k-points) and 15 s (73 irreducible k-points) on 4 vCPUs (AMD EPYC).", "Together these used 13 vCPU-minutes."]}}